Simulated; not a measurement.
{"formula": "HgSn2Bi2", "space_group": "P4/mbm", "property": "Bader charges", "method": {"name": "r²SCAN+rVV10, with Bader's analysis of the density", "program": "our DFT code", "known_error": "In our tests on over 100 crystals, our DFT code's and VASP's mean charges of an element differed by 0.01 e in the median, and by about 0.3 e at most, in perchlorates, where our DFT code's match a calculation with all the electrons."}, "notes": ["A Bader charge is not an oxidation state: in a salt it's usually smaller, and in an alloy it also counts how the atoms share the space.", "Our own script averages the atoms' charges, and gives any maximum of the density on a bond between two like atoms of a non-metal or metalloid to those atoms.", "Electrons between the atoms, as in an electride, count as an atom's unless the density has a maximum there.", "The values leave out spin–orbit coupling."], "values": {"mean_charges_e": {"Hg": -0.19, "Sn": 0.19, "Bi": -0.09}, "mean_basin_volumes_Å3": {"Hg": 32.3, "Sn": 26.4, "Bi": 32.0}}, "structure": {"cell": {"a": 8.715, "c": 3.931}, "sites": [["Hg", "2a", 0, 0, 0], ["Sn", "4g", 0.1436, 0.6436, 0], ["Bi", "4h", 0.3533, 0.8533, 0.5]], "relaxed_in": "r²SCAN+rVV10", "starting_structure": "a calculated one from the Alexandria database"}, "ground_state": {"method": "r²SCAN+rVV10", "program": "our DFT code", "energy_above_hull_meV_per_atom": 153, "magnetic_order": "none"}, "run_times": {"this_property": ["Our DFT code, r²SCAN+rVV10 single point with Bader charges (10 atoms, 288 k-points): 35 s on 4 vCPUs (AMD EPYC)."]}}